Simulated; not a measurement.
{"formula": "Pt3Ag2", "space_group": "P-3m1", "property": "plasma frequency and Fermi velocity", "method": {"name": "r²SCAN", "program": "The DFT code and BoltzTraP2 26.3.1", "known_error": "In our tests on 28 metals, its plasma frequencies missed the measured ones by 13% in the median and were mostly too high, most of all in the magnets Fe and FeSn, at 1.7 and 2.6 times the measured."}, "notes": ["BoltzTraP2 interpolated the bands from 294 irreducible k-points. The sums over the Fermi surface are at 300 K, without spin–orbit coupling. The plasma frequency is Drude's, unscreened. All electrons are taken to have one mean free path λ, which isn't calculated. Correlations that make electrons heavier are left out."], "caution": "The crystal's structure or ground state is in some doubt; see the notes after the results.", "values": {"plasma_frequency_eV": 6.84, "rms_fermi_velocity_1e5_m_per_s": 6.35, "resistivity_times_mean_free_path_1e-16_ohm_m2": 7.75, "lowest_plasma_frequency_eV": 4.16, "highest_plasma_frequency_eV": 7.85, "resistivity_times_mean_free_path_along_best_axis_1e-16_ohm_m2": 6.12, "resistivity_times_mean_free_path_along_worst_axis_1e-16_ohm_m2": 16.6}, "structure": {"cell": {"a": 2.766, "c": 12}, "sites": [["Pt", "1a", 0, 0, 0], ["Pt", "2d", "1/3", "2/3", 0.3996], ["Ag", "2d", "1/3", "2/3", 0.7998]], "relaxed_in": "r²SCAN", "starting_structure": "a calculated one from the Alexandria database"}, "ground_state": {"method": "r²SCAN", "program": "dft", "energy_above_hull_meV_per_atom": 29, "magnetic_order": "none"}, "notes_on_the_results": {"notes": ["The plasma frequency is 7.85 eV in the ab plane and 4.16 along c, with a root mean square of 6.84. On their own k-mesh, these sums have 0.71 states per eV and atom at the Fermi level.", "The resistivity times λ is 6.12 × 10⁻¹⁶ Ω m² in the ab plane and 16.6 along c, with a harmonic mean of 7.75.", "The remaining notes are on the crystal's structure and ground state.", "Another structure of this formula, one from Alexandria in space group R-3m, lies 7 meV per atom below the crystal."]}, "run_times": {"this_property": ["r²SCAN single point with band energies, 3 runs (5 atoms, 784 k-points): from 17 s (bands at 101 k-points) to 22 s (bands at 320 k-points) on 4 vCPUs (Intel Xeon), summing to 60 s.", "BoltzTraP2, band interpolation and Boltzmann transport, 2 runs (5 atoms, 9 bands): 12 s (101 irreducible k-points) and 15 s (294 irreducible k-points) on 4 vCPUs (AMD EPYC).", "Together these used 5.8 vCPU-minutes."]}}